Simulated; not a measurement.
{"formula": "Ag6SnBi", "space_group": "P-6m2", "property": "plasma frequency and Fermi velocity", "method": {"name": "r²SCAN", "program": "The DFT code and BoltzTraP2 26.3.1", "known_error": "In our tests on 28 metals, its plasma frequencies missed the measured ones by 13% in the median and were mostly too high, most of all in the magnets Fe and FeSn, at 1.7 and 2.6 times the measured."}, "notes": ["BoltzTraP2 interpolated the bands from 270 irreducible k-points. The sums over the Fermi surface are at 300 K, without spin–orbit coupling. The plasma frequency is Drude's, unscreened. All electrons are taken to have one mean free path λ, which isn't calculated. Correlations that make electrons heavier are left out.", "The remaining notes are on the crystal's structure and ground state.", "r²SCAN puts grey tin, the reference for Sn, about 0.1 eV per atom too far below white tin, the metal (against the real difference in Mehl et al., arXiv:2010.07168). So a metal's formation energy can be about 0.1 eV too high for each Sn atom, as our fit to measured intermetallics also finds, with a wide scatter. That changes its energy above the hull only where elemental Sn is a competing phase."], "values": {"plasma_frequency_eV": 5.4, "rms_fermi_velocity_1e5_m_per_s": 8.33, "resistivity_times_mean_free_path_1e-16_ohm_m2": 15.2, "lowest_plasma_frequency_eV": 5.36, "highest_plasma_frequency_eV": 5.48, "resistivity_times_mean_free_path_along_best_axis_1e-16_ohm_m2": 14.4, "resistivity_times_mean_free_path_along_worst_axis_1e-16_ohm_m2": 15.7}, "structure": {"cell": {"a": 6.142, "c": 4.828}, "sites": [["Ag", "3j", 0.5101, 0.4899, 0], ["Ag", "3k", 0.8295, 0.1705, 0.5], ["Sn", "1a", 0, 0, 0], ["Bi", "1d", "1/3", "2/3", 0.5]], "relaxed_in": "r²SCAN", "starting_structure": "a calculated one from the Alexandria database"}, "ground_state": {"method": "r²SCAN", "program": "dft", "energy_above_hull_meV_per_atom": 57, "magnetic_order": "none"}, "notes_on_the_results": {"notes": ["The plasma frequency is 5.36 eV in the ab plane and 5.48 along c, with a root mean square of 5.40. On their own k-mesh, these sums have 0.32 states per eV and atom at the Fermi level.", "The resistivity times λ is 15.7 × 10⁻¹⁶ Ω m² in the ab plane and 14.4 along c, with a harmonic mean of 15.2."]}, "run_times": {"this_property": ["r²SCAN single point with band energies, 2 runs (8 atoms, 392 k-points): 50 s (bands at 60 k-points) and 75 s (bands at 128 k-points) on 4 vCPUs (Intel Xeon).", "r²SCAN single point with band energies, 3 runs (8 atoms, 392 k-points): from 13 s (bands at 270 k-points) to 20 s (bands at 320 k-points) on 16 vCPUs (AMD EPYC), summing to 50 s.", "BoltzTraP2, band interpolation and Boltzmann transport, 3 runs (8 atoms, 5 bands): from 10 s (128 irreducible k-points) to 14 s (270 irreducible k-points) on 4 vCPUs (Intel Xeon), summing to 35 s.", "Together these used 24 vCPU-minutes."]}}